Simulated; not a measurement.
{"formula": "CaSi2", "space_group": "P6_3mc", "property": "orbital make-up of the electronic states", "method": {"name": "r²SCAN, with Löwdin's projections of the states", "program": "our DFT code", "known_error": "In our tests on 61 crystals, our DFT code and VASP agreed within 0.05 eV on a centre and 1 point on a share nine times in ten, but another choice of orbitals often changes a share by 10 to 60% of itself, and typically moves a centre by 0.1 eV, or by 0.3 for an early metal's d and 0.7 for a metal's p."}, "notes": ["Our DFT code projects the states on free atoms' orbitals, made orthogonal by Löwdin's method, and our own script averages over energy, so counts and shares are approximate.", "A shell's centre is the mean energy of the middle 80% of its filled states, over all its element's atoms, and its marks are the means around their 10% and 90% points. Its count includes its share of the bonds, so a formally empty shell has one too.", "Energies are from the Fermi level, and states are counted down to −17 eV. A shell may have gaps between its marks, so its centre is a mean and needn't be a level. Weight in a distant band can pull a mark far out, and the centre too.", "Densities of states are of both spins, and are converged to about 5%, except beside narrow peaks and in dips. Those at the Fermi level are averaged over about 0.1 eV, so beside a steep edge they take in its tail.", "The rest of the states lies in shells that aren't named, such as most elements' outer s, or in no orbital, as between the atoms. Most metals' empty p shells aren't projected on, so their neighbours' counts and shares take in part of that weight.", "The empty d shell of Ca is projected on for the shares, and not for the counts.", "The d shell of Ca is wide enough to take in part of the neighbours' states, so its weight at the Fermi level can be too high."], "structure": {"cell": {"a": 3.861, "c": 10.206}, "sites": [["Ca", "2b", "1/3", "2/3", 0], ["Si", "2a", 0, 0, 0.215], ["Si", "2b", "1/3", "2/3", 0.3037]], "relaxed_in": "r²SCAN", "starting_structure": "a calculated one from the Alexandria database"}, "values": {"filled_shells": {"Si 3p": {"electrons_per_atom": 3.2, "centre_eV": -3.8, "lower_mark_eV": -8.3, "upper_mark_eV": -1.6}}, "states_at_the_fermi_level_per_eV_per_atom": 0.12, "mean_states_per_eV_per_atom_in_ranges_from_the_fermi_level": {"−1.5 to 0 eV": 0.14, "−0.3 to 0 eV": 0.085, "0 to 0.3 eV": 0.15, "0 to 1.5 eV": 0.53}, "shares_at_the_fermi_level_percent": {"Ca 3d": 42, "Si 3p": 36, "the rest": 22}, "states_at_the_fermi_level_per_eV_per_atom_of_its_element": {"Ca 3d": 0.15, "Si 3p": 0.065}}, "ground_state": {"method": "r²SCAN", "program": "our DFT code", "energy_above_hull_meV_per_atom": 0, "magnetic_order": "none"}, "notes_on_the_results": {"notes": ["Within 1.5 eV of the Fermi level the density of states, per eV and atom and averaged over about 0.1 eV, is highest (0.83) at +0.85 eV. Within 1.5 eV of the Fermi level it is lowest (0.060) at −0.35 eV."]}, "run_times": {"this_property": ["Our DFT code, r²SCAN single point with density of states, 2 runs (6 atoms, 484 k-points, 2,800-point k-mesh for the density of states): 20 to 47 s each on 4 vCPUs.", "Of these, the runs added for the analysis of the shells (methods run: r²SCAN) used 80 vCPU-seconds.", "Of these, the runs added for the analysis of the Fermi level (methods run: r²SCAN) used 3.1 vCPU-minutes.", "A calculation may also rest on runs that weren't added for it."]}}